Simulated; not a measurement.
{"formula": "Cu2HgSiTe3Se", "space_group": "Cm", "property": "point defect", "of": {"defect": "Cr on Cu's site"}, "method": {"name": "DD-RSH-CAM supercell at one k-point, with the atoms held where r²SCAN+rVV10 left them after a search in PBEsol, and corrected for its size", "program": "Our DFT code for the hybrid's energies, with VASP 6.6.1 for the search and the defect's orbitals, our DFT code for the band gap and the permittivities, and pydefect 0.10.1 for the correction", "known_error": "Only four levels of V to Ni in semiconductors were checked, which were 0.5 eV from measured ones on average and up to 1.2. Those checks against measurement, and any on this hybrid's levels in the notes, took its energies from VASP, and weren't repeated with our DFT code's, which are used here."}, "notes": ["Those differ slightly, which adds to the error of any difference between the runs, and can by itself fail a check.", "Where Cr has a partly filled d or f shell, its levels are less sure, since its structures and spins come from semilocal functionals, and a hybrid too can misplace such a shell.", "Only the nearest neighbours are listed, so longer bonds may be left out.", "The remaining notes are on the crystal's structure and ground state.", "r²SCAN+rVV10 puts Cu's and Ag's filled d levels too high, so such a compound's gap is typically 0.6 to 1.1 eV too narrow, and can close.", "With spin–orbit coupling a gap in r²SCAN+rVV10 is usually too narrow, so it needn't be nearer the real one than the gap without."], "caution": "Some of these results are doubtful; see the notes after them.", "structure": {"cell": {"a": 8.51, "b": 8.543, "c": 7.121, "beta": 126.05}, "sites": [["Cu", "4b", 0, 0.2365, 0], ["Hg", "2a", 0.5011, 0, 0.4891], ["Si", "2a", 0.0069, 0, 0.4757], ["Te", "2a", 0.6368, 0, 0.2091], ["Te", "4b", 0.1328, 0.2275, 0.7585], ["Se", "2a", 0.0989, 0, 0.2275]], "relaxed_in": "r²SCAN+rVV10", "starting_structure": "a calculated one from the Open Quantum Materials Database"}, "values": {"host_band_gap_eV": 0.89, "stable_charges": [1, 0], "transition_levels": [{"charges": "+1/0", "above_valence_band_eV": 0.7, "below_conduction_band_eV": 0.19}]}, "ground_state": {"method": "r²SCAN+rVV10", "program": "our DFT code", "energy_above_hull_meV_per_atom": 23, "magnetic_order": "none"}, "notes_on_the_results": {"notes": ["Charges from +3 to −1 were calculated, in a supercell of 48 atoms whose images lie 11.1 Å apart. There, at one mean-value k-point, away from Γ, VASP relaxed 29 defect structures with PBEsol, and then, with r²SCAN+rVV10, the best at each charge that the defect held. A relaxation stops, often at its first step in the second functional, once it is predicted to gain under 4 meV more in the first or 8 meV in the second, and that gain is counted. One that runs out of steps may have up to 50 meV left. The size correction (after Kumagai and Oba) uses a static permittivity of 12.6 to 16.6 by axis, from our DFT code's perturbation theory with r²SCAN. That functional gives this crystal a direct gap of only 0.27 eV, so the permittivity is a rough one, from a coarse k-mesh that avoids the points of high symmetry.", "VASP then ran DD-RSH-CAM on five of the defect's structures and on the perfect cell, with the atoms held. Those are the states that were stable in r²SCAN or might become so, with any other spin that lay lowest in PBEsol but that neither of the two could hold, and the hybrid hasn't tested any other charge. The valence-band top is the perfect cell's highest level, moved by r²SCAN's step from its k-point to the true top, and the gap of 0.9 eV is DD-RSH-CAM's by our DFT code. Spin–orbit coupling is left out, and may narrow that gap by up to a few tenths of an eV. DD-RSH-CAM's share of exact exchange falls from 100% at short range to 8% at long range, which is the inverse of the crystal's electronic permittivity, and is half way between at 0.4 Å. In our tests DD-RSH-CAM gives Cu₂O its measured gap, but makes those of CuCl, CuBr and CuI 0.5 to 0.8 eV too wide. Our DFT code then ran each of VASP's DD-RSH-CAM supercells again, with its own PAW files, starting from VASP's spins, and sought no other spin. The hybrid's energies and forces, the potentials for its size corrections and the perfect cell's levels are all our DFT code's. VASP's runs give only the shapes and heights of the defect's orbitals, which decide whether a state counts, and the atoms' shares of the spin.", "As the Fermi level rises through the gap, the defect's charge goes from +1 to 0. (+1/0) lies 0.70 eV above the valence-band top and 0.19 eV below the conduction-band bottom. No negative state was found to be stable in the gap.", "Counting from the valence-band top, the study from r²SCAN+rVV10's energies, in HSE06's gap of 0.7 eV, has (+1/0) at 0.48 eV. That puts (+1/0) 0.23 eV below HSE06's conduction-band bottom.", "At a charge of +1, with four unpaired electrons and 95% of the atoms' spin on one Cr, it has 1 Se at 2.48 Å and 3 Te at 2.70 Å, where Cu had 1 Se at 2.41 Å and 3 Te at 2.56 Å. At a charge of 0, with five unpaired electrons and 93% of the atoms' spin on one Cr, it has 1 Se at 2.51 Å and 3 Te at 2.70 Å, where Cu had 1 Se at 2.41 Å and 3 Te at 2.56 Å.", "In DD-RSH-CAM some of the charge is in a band at a charge of +3, +2 and −1, so those are left out."]}, "run_times": {"this_property": ["Our DFT code, r²SCAN DFPT permittivity and Born charges with their ground state (8 atoms, 200 k-points, further k-points of its own for the field's response): 10 s on one H100 GPU.", "Our DFT code, RPA@r²SCAN dielectric matrix at one q-point with its ground state (8 atoms, 4 k-points, 873 empty bands, 150 eV screening cutoff): 23 s on 16 vCPUs (AMD EPYC).", "Our DFT code, DD-RSH-CAM single point, 2 runs (8 atoms, 75 k-points): 1.7 to 2.0 min each on 16 vCPUs (AMD EPYC).", "Our DFT code, DD-RSH-CAM's screened stand-in single point with band energies (8 atoms, 75 k-points, bands at 2 k-points): 2.5 min on 16 vCPUs (AMD EPYC).", "Our DFT code, r²SCAN single point, 2 runs (8 atoms): 12 s (48 k-points) and 28 s (200 k-points) on 4 vCPUs (AMD EPYC).", "Our DFT code, r²SCAN single point with band energies (8 atoms, 5×5×5 k-mesh, bands at 172 k-points): 15 s on 16 vCPUs (AMD EPYC).", "Our DFT code, r²SCAN single point with band energies, 3 runs (8 atoms): from 11 s (100 k-points, bands at 4 k-points) to 20 s (5×5×5 k-mesh, bands at 5 k-points) on 4 vCPUs, summing to 51 s.", "Our DFT code, HSE06 single point with band energies, 2 runs (8 atoms, 75 k-points): 2.1 min (bands at 2 k-points) and 2.1 min (bands at 5 k-points) on 16 vCPUs (AMD EPYC).", "Our DFT code, HSE06 single point (8 atoms, 75 k-points): 81 s on 16 vCPUs (AMD EPYC).", "Our DFT code, r²SCAN DFPT permittivity and Born charges with their ground state (8 atoms, 45 k-points): 13 min on 4 vCPUs (Intel Xeon 6975P-C).", "Our DFT code, r²SCAN DFPT Γ-point phonons with their ground state (8 atoms, 45 k-points): 39 min on 4 vCPUs (AMD EPYC 9R45).", "pydefect, finite-size charge corrections, 39 runs: 2 to 3 s each on 4 vCPUs, summing to 99 s.", "Our DFT code, DD-RSH-CAM single point of a supercell, 6 runs (48 atoms, 1 k-point): from 3.1 min to 35 min (spin-polarised) on 4 vCPUs (Intel Xeon), summing to 95 min.", "Its runs, timed or not, include those on the perfect crystal, and the semilocal search for the defect's structures."]}}